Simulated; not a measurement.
{"formula": "Sc3Hf3NbN8", "space_group": "R-3m", "property": "optical response and colour of a metal", "method": {"name": "r²SCAN", "program": "dft", "known_error": "In our tests on 21 metals, its reflectance near 633 nm missed the measured one by 4 percentage points in the median, but by 19 to 28 in copper, TiN and AuAl₂, and in an earlier test by 38 in VN."}, "notes": ["The spectrum is that of independent particles, without local fields or spin–orbit coupling. The free electrons' damping isn't calculated, but taken as 0.1 eV. The transitions between bands are smeared by 0.1 eV, and their lifetimes, which would smooth peaks and dips, are left out.", "A reflectance is a flat surface's at normal incidence, and the colour is that of its mirror reflection in daylight. They and ε are means over polarisations. The film is free-standing and has that mean ε, and the sunlight is AM1.5G. The sphere is far smaller than the wavelength, and a value for a range is a mean over photon energy. The dip is the lowest clear local minimum from 390 to 750 nm, and its place is only rough.", "The lowest plasmon is taken as the first energy at which ε₁ rises through zero with an ε₂ under 2, or under 5 if that zero is sharp. The strongest peak of energy loss can lie far higher."], "structure": {"cell": {"a": 6.331, "c": 15.558}, "sites": [["Sc", "9d", 0.5, 0, 0.5], ["Hf", "9e", 0.5, 0, 0], ["Nb", "3a", 0, 0, 0], ["N", "6c", 0, 0, 0.2514], ["N", "18h", 0.1591, 0.8409, 0.0769]], "relaxed_in": "r²SCAN", "starting_structure": "a calculated one from the Alexandria database"}, "values": {"unscreened_plasma_energy_of_free_electrons_eV": 4.65, "polarisation_of_plasmon_and_onset": "none, as they are those of the mean ε", "lowest_plasmon_eV": 1.73, "interband_onset_eV": null, "width_of_clear_window_above_plasmon_eV": 0.69, "reflectance_percent": {"450 nm": 32, "550 nm": 16, "633 nm": 6, "650 nm": 4}, "permittivity_at_633_nm": {"ε1": 2.5, "ε2": 0.71}, "dip_in_reflectance": {"wavelength_nm": 670, "reflectance_percent": 4}, "interband_ε2": {"0.5 eV": 4.4, "0.75 eV": 7.2, "1 eV": 3.8, "1.25 eV": 1.6, "1.5 eV": 1.2, "2 eV": 0.43, "3 eV": 7.2, "5 eV": 4.6}, "colour_CIELAB": {"L*": 46, "a*": -5, "b*": -26, "C*": 27}, "sunlight_absorbed_by_an_opaque_piece_percent": 55, "daylight_through_a_10_nm_film_percent": 84, "width_of_hyperbolic_range_eV": 0.0, "absorption_of_a_small_sphere_in_water_um2_per_um3": {"400 to 700 nm": 7.5, "700 to 1350 nm": 28}, "mean_interband_ε2_from_800_to_2500_nm": 3.7}, "ground_state": {"method": "r²SCAN", "program": "dft", "energy_above_hull_meV_per_atom": 75, "magnetic_order": "none"}, "notes_on_the_results": {"notes": ["The free electrons' plasma energy is 4.65 eV (4.6 across c and 4.7 along c). With the transitions between bands, the lowest plasmon lies at 1.73 eV, where the mean ε₁ rises through zero and ε₂, with the free electrons' part, is 1.2. By axis, the lowest plasmons are: 1.72 eV across c and 1.75 eV along c.", "Up to 8 eV, the mean ε₂ of the transitions between bands has local peaks of 7.4 at 0.8 eV, 7.5 at 2.9 eV and 8.6 at 6.2 eV. It is already over 1 at 0.3 eV, the lowest energy that is looked at, so no onset is given. But it falls under 1 higher up. Counting only energies below 5 eV, it stays there longest from 1.65 eV, and that stretch ends at 2.42 eV. It stays under 1 from the plasmon up to 2.42 eV, which is a clear window of 0.69 eV.", "Between 0.5 and 5 eV, a small sphere of it in water absorbs with its most prominent peak at 1.47 eV, where its cross-section for each volume is 81 μm² per μm³ and ε is −3.2 + 1.9i. The sphere's plasmon needs ε₁ near −3.5 and a small ε₂."]}, "run_times": {"this_property": ["r²SCAN single point with independent-particle optics (15 atoms, 7×7×7 k-mesh, 177 bands, k·p interpolation between the k-points): 3.7 min on 4 vCPUs (Intel Xeon)."]}}